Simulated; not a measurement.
{"material": "amorphous SiO₂/largely crystalline HfO₂ with an oxide layer of 75% Al and 25% Ce", "family": "dipole layers between amorphous silica and largely crystalline hafnia", "design": {"dopant": "Al", "codopant": "Ce", "share": 25}, "added_cations_1e14_per_cm2": {"Al": 5.44, "Ce": 1.81}, "method": "Learned potentials made this structure. NEP89 quenched the two films, and PET-MAD relaxed them, and then, with every mass set to 25 u, melted the middle of the stack at 5000 K, held it at 3200 K for 4.5 ps, cooled it to 1400 K in 9 ps and then to 100 K, and relaxed it. r²SCAN at 500 eV (PAW, Γ point, dipole correction) then relaxed it for up to 12 steps, towards 0.12 eV/Å. Atoms tagged 0 stayed where the potentials put them, and those tagged 2 moved as one body. The undoped stacks' and crystalline oxides' values were calculated beforehand in the DFT code, with the same PAW files. A threshold shift is the vacuum step of a blank, which is the same stack with a layer of HfO₂, less this stack's.", "check_against_measurements": "This method missed its check: for six elements, differences between mean shifts were 0.32 V off, where 0.25 was allowed and predicting no change gives 0.44. That supports a large change's direction, and not its size. The other quantities are unchecked. Measured with Al alone, in other stacks: +40 mV for each 10¹⁴/cm² (Suarez-Segovia et al., IEEE Electron Device Letters), and +0.12 V for 0.56 nm of its oxide (Zheng et al., IEEE Transactions on Electron Devices, 2022). No measured shift was compared for Ce.", "limits": "There is no silicon channel, gate metal or fixed charge, and the layer was put at the interface by hand. The potentials have no explicit long-range electrostatics. PET-MAD's energies favour large dipoles more than r²SCAN's do, so it probably exaggerates differences between layers. The slab's free faces can set its gap. The melt's height is fixed by an assumed volume for each oxide, which the added thickness mostly repeats.", "note": "This is one small glass. Its step scatters from glass to glass by 0.6 to 1.2 V, depending on the layer, so only the mean of many is a prediction. A state's shares are as the DFT code divides it among the atoms, and another division would give other shares.", "zero_of_the_shifts": "The blank only adds HfO₂ to HfO₂, which should shift nothing, yet its vacuum step lies 0.26 ± 0.05 V from that of the stack with no layer, for an unknown cause. So the zero of these shifts is unsure by about that much, and those from the blank were mostly more negative than the measured ones. This layer's mean shift is negative from the blank and positive from the stack with no layer, so the calculation doesn't show which way it moves a threshold.", "threshold_shift_of_all_cells_V": {"mean": -0.021, "standard_error": 0.073, "cells": 122, "mean_from_the_stack_with_no_layer": 0.248}, "r2SCAN": {"vacuum_step_hafnia_less_silica_eV": -1.412, "slab_gap_eV": 1.036, "highest_filled_state_shares": {"O": 0.94, "Si": 0.0, "Hf": 0.02, "Ce": 0.0, "Al": 0.04}, "lowest_empty_state_shares": {"O": 0.04, "Si": 0.0, "Hf": 0.0, "Ce": 0.96, "Al": 0.0}, "threshold_shift_V": -0.003, "largest_force_left_eV_per_angstrom": 0.285, "dopants": {"Al": {"effective_coordination_number": 3.99, "oxygen_bond_angstrom": 1.772, "share_of_its_oxygens_on_Si": 0.15, "share_of_its_oxygens_on_Hf": 0.65}, "Ce": {"effective_coordination_number": 3.97, "oxygen_bond_angstrom": 2.194, "share_of_its_oxygens_on_Si": 0.2, "share_of_its_oxygens_on_Hf": 0.6}}, "Si_O_Si_bridges": 44, "oxygens_on_one_Si": 8, "O_O_bonds": 0}, "structure_from_the_learned_potentials": {"cell_angstrom": [10.5, 10.5, 29.0], "elements": "O O O O O Si Si O Si Si Si O Si Si O O O Si O Si Si O O Si Si Si O O O O O Si O O O O O O O O Si O O O Si O O O O O O O O Si O O O Si Si O Si Si Si O Si O Si O O O O O Hf O O O Hf O Hf O O O O O O O Hf O O O Hf Hf O O O O Hf O O O O O O Hf Hf O Hf O Hf O O Hf O O Hf Hf O O Hf O Hf O Hf O Hf O Hf O O Hf O Hf O O Hf O O O O O O O Hf Hf O O O O Ce O Al Ce O O O O Al Al O Al O O Al O Al", "tags": "101011000000111100101101001100010011001110100001010111001011010010110110211222221212112212212221212111111112222111222112211211122212121221211211111111111111111111111", "positions_angstrom": [[10.056, 7.327, 10.806], [6.463, 9.793, 5.386], [6.4, 7.549, 12.19], [7.145, 3.904, 5.767], [6.298, 4.842, 12.625], [9.264, 0.779, 9.112], [5.062, 9.721, 6.224], [4.737, 3.018, 6.31], [2.286, 0.317, 6.304], [1.471, 7.931, 7.573], [6.609, 5.971, 8.66], [3.157, 4.156, 8.04], [3.121, 6.463, 11.493], [9.805, 5.884, 11.531], [1.26, 8.195, 9.134], [3.612, 5.27, 12.461], [5.326, 6.929, 8.285], [5.747, 4.28, 6.502], [2.239, 7.452, 12.486], [3.699, 2.698, 7.5], [0.205, 8.692, 10.232], [5.005, 2.896, 11.219], [3.79, 0.089, 5.668], [6.966, 6.064, 11.865], [8.681, 3.822, 6.335], [6.807, 9.943, 8.654], [9.662, 9.838, 9.755], [2.66, 10.069, 13.247], [4.597, 8.189, 6.115], [6.177, 4.528, 8.053], [0.676, 4.201, 8.679], [3.945, 2.209, 10.247], [8.748, 3.639, 7.955], [8.982, 10.395, 5.447], [0.417, 5.419, 12.601], [6.828, 5.908, 10.24], [1.889, 9.407, 7.016], [8.011, 6.479, 7.939], [9.732, 2.151, 9.858], [7.627, 0.768, 9.105], [2.169, 4.363, 9.324], [4.516, 2.015, 8.719], [0.354, 8.847, 13.739], [9.978, 0.842, 7.663], [9.97, 1.032, 6.048], [5.452, 10.163, 7.764], [8.366, 7.775, 5.624], [2.549, 3.085, 10.256], [2.732, 6.909, 7.321], [1.062, 9.486, 11.337], [0.962, 0.732, 5.44], [6.083, 8.383, 16.059], [3.493, 0.789, 10.922], [1.601, 8.923, 12.731], [9.45, 2.54, 5.688], [2.49, 1.681, 7.178], [4.209, 7.526, 10.863], [7.912, 9.303, 5.965], [3.883, 0.335, 12.418], [6.306, 9.101, 9.978], [9.066, 6.73, 6.679], [5.479, 8.486, 11.257], [4.341, 6.862, 6.975], [4.889, 5.607, 6.07], [10.036, 9.469, 15.003], [9.337, 5.275, 5.997], [9.749, 3.672, 9.246], [5.038, 9.695, 12.268], [0.046, 7.358, 7.009], [2.375, 5.733, 10.201], [9.448, 4.719, 10.439], [7.828, 9.237, 7.599], [9.558, 9.346, 22.074], [1.381, 6.083, 19.674], [1.836, 2.122, 19.74], [0.171, 0.596, 21.794], [6.889, 7.595, 23.164], [5.738, 2.346, 23.604], [4.298, 2.344, 22.084], [2.93, 9.337, 23.546], [9.608, 9.763, 19.854], [0.486, 5.846, 23.61], [7.782, 4.602, 18.179], [5.738, 5.849, 23.604], [3.825, 6.054, 16.014], [4.521, 2.58, 19.885], [6.89, 4.096, 23.17], [2.929, 5.84, 23.558], [2.177, 10.452, 18.276], [0.171, 4.094, 21.797], [9.555, 2.346, 22.076], [3.013, 7.347, 19.506], [2.893, 0.594, 21.599], [5.418, 4.094, 21.788], [2.93, 2.336, 23.563], [5.017, 0.274, 17.916], [9.557, 5.846, 22.073], [10.454, 3.286, 14.807], [0.486, 2.343, 23.614], [8.446, 0.7, 17.634], [6.824, 9.154, 19.395], [6.372, 5.908, 19.976], [9.375, 6.19, 19.941], [4.773, 3.742, 13.011], [10.469, 6.295, 18.107], [8.609, 7.316, 17.709], [0.514, 0.721, 19.247], [5.42, 7.592, 21.778], [4.301, 5.842, 22.083], [2.896, 7.582, 21.598], [8.177, 2.35, 23.542], [7.725, 7.17, 19.544], [3.982, 9.174, 20.033], [2.862, 3.634, 17.925], [1.638, 7.591, 23.183], [1.636, 4.091, 23.19], [8.146, 4.096, 21.585], [0.252, 1.786, 17.473], [6.087, 4.018, 19.413], [8.146, 0.6, 21.585], [6.887, 0.596, 23.167], [3.452, 8.928, 16.046], [3.487, 1.612, 18.436], [8.177, 9.346, 23.534], [2.05, 4.21, 19.653], [3.822, 5.55, 19.883], [7.866, 0.418, 19.486], [2.894, 4.084, 21.606], [0.487, 9.344, 23.611], [4.303, 9.342, 22.076], [8.823, 8.529, 15.326], [1.638, 0.592, 23.185], [7.206, 2.334, 19.332], [0.174, 7.596, 21.789], [3.884, 4.143, 16.21], [5.738, 9.346, 23.597], [8.178, 5.85, 23.536], [2.495, 3.814, 14.735], [8.148, 7.594, 21.582], [9.586, 2.021, 19.904], [0.143, 4.278, 18.469], [5.416, 0.596, 21.782], [8.996, 3.064, 18.181], [0.856, 4.973, 14.492], [7.212, 5.869, 15.731], [6.764, 0.667, 15.21], [4.316, 1.506, 13.451], [3.385, 1.697, 16.348], [4.931, 0.11, 15.498], [8.476, 6.093, 12.397], [5.177, 9.25, 18.774], [1.145, 1.788, 15.55], [8.091, 2.913, 16.268], [5.456, 3.712, 14.994], [0.378, 5.927, 16.133], [5.489, 3.961, 17.498], [8.245, 1.183, 15.927], [6.883, 4.278, 16.286], [0.737, 9.762, 16.081], [7.672, 7.482, 16.105], [1.58, 7.791, 18.026], [4.583, 7.689, 18.164], [4.572, 7.548, 16.402], [9.561, 0.559, 14.886], [2.021, 9.15, 17.039]]}, "structure_after_r2SCAN": {"cell_angstrom": [10.5, 10.5, 29.0], "elements": "O O O O O Si Si O Si Si Si O Si Si O O O Si O Si Si O O Si Si Si O O O O O Si O O O O O O O O Si O O O Si O O O O O O O O Si O O O Si Si O Si Si Si O Si O Si O O O O O Hf O O O Hf O Hf O O O O O O O Hf O O O Hf Hf O O O O Hf O O O O O O Hf Hf O Hf O Hf O O Hf O O Hf Hf O O Hf O Hf O Hf O Hf O Hf O O Hf O Hf O O Hf O O O O O O O Hf Hf O O O O Ce O Al Ce O O O O Al Al O Al O O Al O Al", "tags": "101011000000111100101101001100010011001110100001010111001011010010110110211222221212112212212221212111111112222111222112211211122212121221211211111111111111111111111", "positions_angstrom": [[10.005, 7.354, 10.841], [6.463, 9.793, 5.386], [6.66, 7.655, 12.16], [7.145, 3.904, 5.767], [6.068, 5.058, 12.587], [9.256, 0.783, 9.108], [5.062, 9.721, 6.224], [4.737, 3.018, 6.31], [2.286, 0.317, 6.304], [1.471, 7.931, 7.573], [6.609, 5.971, 8.66], [3.157, 4.156, 8.04], [3.184, 6.387, 11.47], [9.823, 5.867, 11.515], [1.237, 8.159, 9.136], [3.356, 5.205, 12.599], [5.326, 6.929, 8.285], [5.747, 4.28, 6.502], [2.375, 7.512, 12.337], [3.699, 2.698, 7.5], [0.172, 8.688, 10.212], [4.967, 2.955, 11.195], [3.79, 0.089, 5.668], [7.011, 6.092, 11.856], [8.681, 3.822, 6.335], [6.807, 9.943, 8.654], [9.63, 9.829, 9.736], [2.638, 10.145, 13.176], [4.597, 8.189, 6.115], [6.177, 4.528, 8.053], [0.676, 4.201, 8.679], [3.942, 2.206, 10.232], [8.748, 3.639, 7.955], [8.982, 10.395, 5.447], [0.536, 5.433, 12.47], [6.88, 5.923, 10.232], [1.889, 9.407, 7.016], [8.011, 6.479, 7.939], [9.734, 2.148, 9.859], [7.617, 0.778, 9.098], [2.168, 4.33, 9.314], [4.516, 2.015, 8.719], [0.486, 8.658, 13.615], [9.978, 0.842, 7.663], [9.97, 1.032, 6.048], [5.452, 10.163, 7.764], [8.366, 7.775, 5.624], [2.518, 3.03, 10.235], [2.732, 6.909, 7.321], [1.071, 9.524, 11.258], [0.962, 0.732, 5.44], [6.412, 8.251, 15.825], [3.581, 0.752, 10.882], [1.678, 8.931, 12.603], [9.45, 2.54, 5.688], [2.49, 1.681, 7.178], [4.428, 7.294, 10.911], [7.912, 9.303, 5.965], [3.948, 0.284, 12.371], [6.304, 9.106, 9.966], [9.066, 6.73, 6.679], [5.576, 8.415, 11.249], [4.341, 6.862, 6.975], [4.889, 5.607, 6.07], [10.297, 9.368, 14.885], [9.337, 5.275, 5.997], [9.749, 3.666, 9.238], [4.997, 9.551, 12.273], [0.046, 7.358, 7.009], [2.459, 5.692, 10.169], [9.45, 4.733, 10.402], [7.828, 9.237, 7.599], [9.974, 9.082, 21.775], [1.817, 5.812, 19.37], [2.198, 1.837, 19.443], [0.587, 0.332, 21.496], [7.306, 7.332, 22.866], [6.154, 2.082, 23.306], [4.715, 2.08, 21.786], [3.346, 9.074, 23.248], [10.003, 9.531, 19.525], [0.902, 5.583, 23.312], [8.192, 4.404, 17.936], [6.155, 5.586, 23.306], [4.173, 5.84, 15.686], [4.904, 2.332, 19.618], [7.306, 3.833, 22.872], [3.345, 5.577, 23.26], [2.581, 10.179, 18.008], [0.588, 3.83, 21.499], [9.971, 2.082, 21.778], [3.44, 7.074, 19.214], [3.309, 0.331, 21.301], [5.834, 3.83, 21.49], [3.346, 2.073, 23.264], [5.433, 0.018, 17.654], [9.973, 5.582, 21.774], [11.12, 3.192, 14.412], [0.902, 2.08, 23.315], [8.881, 0.581, 17.357], [7.262, 8.886, 19.049], [6.814, 5.67, 19.748], [9.83, 5.942, 19.641], [4.797, 3.664, 13.04], [10.927, 6.051, 17.793], [9.073, 7.068, 17.406], [0.871, 0.476, 18.847], [5.836, 7.328, 21.48], [4.717, 5.578, 21.785], [3.312, 7.318, 21.3], [8.593, 2.086, 23.244], [8.174, 6.897, 19.25], [4.425, 8.906, 19.728], [3.253, 3.368, 17.688], [2.054, 7.328, 22.885], [2.053, 3.827, 22.891], [8.562, 3.832, 21.287], [0.697, 1.615, 17.109], [6.486, 3.782, 19.225], [8.562, 0.336, 21.286], [7.303, 0.333, 22.869], [3.794, 8.715, 15.727], [3.871, 1.328, 18.203], [8.593, 9.083, 23.236], [2.43, 3.93, 19.4], [4.262, 5.281, 19.592], [8.258, 0.182, 19.201], [3.31, 3.82, 21.307], [0.903, 9.08, 23.313], [4.719, 9.079, 21.778], [9.01, 8.546, 15.211], [2.055, 0.328, 22.887], [7.597, 2.108, 19.083], [0.59, 7.333, 21.491], [4.319, 3.953, 16.083], [6.154, 9.082, 23.299], [8.594, 5.586, 23.238], [3.106, 3.543, 14.469], [8.564, 7.33, 21.284], [9.988, 1.77, 19.603], [0.547, 4.045, 18.161], [5.832, 0.332, 21.484], [9.392, 2.86, 17.924], [1.555, 4.924, 14.103], [7.457, 5.747, 15.581], [7.142, 0.565, 14.937], [4.507, 1.389, 13.387], [3.784, 1.441, 16.134], [5.345, -0.096, 15.286], [8.503, 5.922, 12.423], [5.606, 8.965, 18.46], [1.61, 1.625, 15.192], [8.533, 2.801, 15.981], [5.86, 3.508, 14.828], [0.963, 5.699, 15.794], [5.908, 3.759, 17.304], [8.625, 1.078, 15.659], [7.283, 4.117, 16.094], [1.021, 9.552, 15.941], [8.003, 7.336, 15.913], [2.004, 7.533, 17.734], [4.966, 7.423, 17.839], [4.922, 7.338, 16.077], [9.96, 0.472, 14.656], [2.387, 8.914, 16.76]]}, "run_times": ["melt and quench of 2 cells with the learned potential PET-MAD, 64 runs (165 atoms): 2,062 to 5,563 s each on 4 vCPUs (AMD EPYC, Intel Xeon).", "r²SCAN relaxation, 128 runs (165 atoms): 349 to 7,947 s each on 16 vCPUs (AMD EPYC, Intel Xeon).", "HSE06 single point, 4 runs (165 atoms): 695 to 924 s each on 16 vCPUs (AMD EPYC)."]}